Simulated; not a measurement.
{"formula": "NaTl3Mn2Cl8", "space_group": "P-3m1", "property": "magnetic ground state among collinear orders", "method": {"name": "r²SCAN+U+rVV10 (U = 1.7 eV on Mn)", "program": "dft", "known_error": "On oxides and halides with a U in our tests, it told rightly whether a magnet has a net moment or is an antiferromagnet in 158 of 184, missed measured ordered moments by 0.3 μB on average, and gave an order to 10 of 11 that really have none. Its competing phases and elements may have used any of our builds. Put on one zero, their energies agreed within 0.13 meV per atom in nine of ten, but about one magnetic run in fifty ended in another state."}, "notes": ["The moments are spins alone, and a site's is that within a sphere whose radius is about 0.4 of its atom's shortest bond.", "A label such as Cl1 counts that element's sites, in the structure's order.", "The values with spin–orbit coupling rest on a further run, with no atom moved and the spins started along c. All the others leave it out.", "In our tests on five chlorides and bromides, the gap in r²SCAN with a U was up to 1.5 eV too narrow.", "With spin–orbit coupling a gap in r²SCAN+U+rVV10 is usually too narrow, so it needn't be nearer the real one than the gap without."], "caution": "Some of these results are doubtful; see the notes after them.", "structure": {"cell": {"a": 7.134, "c": 9.014}, "sites": [["Na", "1a", 0, 0, 0], ["Tl", "1b", 0, 0, 0.5], ["Tl", "2d", "1/3", "2/3", 0.1059], ["Mn", "2d", "1/3", "2/3", 0.6878], ["Cl", "2d", "1/3", "2/3", 0.432], ["Cl", "6i", 0.1628, 0.8372, 0.8048]], "relaxed_in": "r²SCAN+U+rVV10 (U = 1.7 eV on Mn)", "starting_structure": "a calculated one from the Alexandria database"}, "values": {"magnetic_order": "antiferromagnetic", "kind_of_order_is_decided_in_this_method": true, "net_moment_μB_per_formula_unit": 0.0, "site_moments_μB": {"Mn": [4.27, -4.27], "Cl1": [0.03, -0.03], "Cl2": [0.04, -0.04]}, "with_spin_orbit": {"sizes_of_spin_moments_μB": {"Mn": 4.27}}, "without_it_on_the_same_k_points": {"sizes_of_spin_moments_μB": {"Mn": 4.27}}, "list_of_orders": [{"order": "the ground state's order (spins opposed in 2/3 of the Mn–Mn pairs at 5.33 Å and 2/3 at 6.97 Å)", "energy_meV_per_magnetic_atom": -1.3}, {"order": "spins opposed in 1/3 of the Mn–Mn pairs at 5.33 Å and 2/3 at 6.97 Å", "energy_meV_per_magnetic_atom": -1.1}, {"order": "spins opposed in 2/3 of the Mn–Mn pairs at 5.33 Å and 1/3 at 6.97 Å", "energy_meV_per_magnetic_atom": -1.0}, {"order": "spins opposed in all of the Mn–Mn pairs at 5.33 Å and all at 6.97 Å", "energy_meV_per_magnetic_atom": -1.0}, {"order": "parallel spins", "energy_meV_per_magnetic_atom": 0}]}, "ground_state": {"method": "r²SCAN+U+rVV10", "program": "dft", "energy_above_hull_meV_per_atom": 84}, "notes_on_the_results": {"notes": ["By their coarse meshes of k-points, the list's energies can be several meV off.", "Spins are opposed in 2/3 of the Mn–Mn pairs at 5.33 Å and in 2/3 at 6.97 Å. The spins form alternating (012) layers, 3.6 Å apart.", "This is the lowest state found from eight collinear starts. The list's distances and energies, per Mn, are from rougher runs with fewer k-points, on the structure relaxed from parallel spins. With the full k-points, and relaxed only where that promised a gain, this state lies 1.3 meV per Mn below parallel spins. Relaxing this order promised next to no gain, so its structure is the one to which the parallel start relaxed. The list leaves out further states, from −1.0 up.", "The ground state's band edges weren't searched for again with spin–orbit coupling, so its gap with that may be too wide."]}}